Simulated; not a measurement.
{"formula": "TiTaN", "space_group": "Pnma", "property": "surface energy and work function", "of": {"face": "(1 0 0)", "terminations": ["half a plane of TiN, with TiN at 1.40 Å beneath it as cut", "half a plane of TiN, with Ta at 1.51 Å beneath it as cut"]}, "method": {"name": "r²SCAN on a slab", "program": "dft", "known_error": "In our r²SCAN tests, work functions were 0.2 eV too low on average and up to 0.7 (37 faces of 16 crystals), and five elements' mean surface energies within 21% of measurement; compounds' are untested."}, "notes": ["The surface stress is rough: in our test on one face of a metal, it went from 0.8 to 1.9 N/m with the mesh and the thickness.", "The cut leaves half of one plane on each side, and a face that ends in a whole plane can have very different values.", "The cut breaks 30.4 Ti–Ta (2.93 to 3.08 Å), 22.8 Ti–Ti (2.98 to 3.02 Å), 15.2 Ti–N (2.02 to 2.07 Å) and 7.6 Ta–N (2.13 to 2.14 Å) bonds per nm², for the two new faces together.", "The slab's two sides differ, so its energy and stress are their means, and any pair of numbers is in the order of the terminations.", "The slab is bare and stoichiometric. A learned potential (PET-OMat) chose its cut and starting positions, from which r²SCAN relaxed it, with its middle held. A reconstruction may have been missed, and no other thickness was tried.", "The values leave out spin–orbit coupling."], "structure": {"cell": {"a": 11.651, "b": 4.411, "c": 2.98}, "sites": [["Ti", "4c", 0.1885, 0.25, 0.1232], ["Ta", "4c", 0.4399, 0.25, 0.1385], ["N", "4c", 0.309, 0.25, 0.6349]], "relaxed_in": "r²SCAN", "starting_structure": "a calculated one from the Alexandria database", "slab": {"atoms": 24, "thickness_A": 11.7, "surface_cell": {"a": 4.41, "b": 5.96, "gamma": 90.0}}}, "values": {"mean_surface_energy_J_per_m2": 2.91, "work_function_eV": [2.7, 3.51], "mean_tensile_surface_stress_averaged_over_directions_N_per_m": 2.7, "outer_atoms_move_out_from_slab_middle_A": [{"Ti": -0.22, "N": -0.06}, {"Ti": -0.32, "N": -0.13}]}, "ground_state": {"method": "r²SCAN", "program": "dft", "energy_above_hull_meV_per_atom": 55, "magnetic_order": "none"}, "notes_on_the_results": {"notes": ["Another cut of this face gives 3.27 J/m², as the mean of its two sides."]}, "run_times": {"this_property": ["The learned potential PET-OMat, first guess at the structure, which DFT may not use (12 atoms): 11 s on 4 vCPUs (AMD EPYC).", "The learned potential PET-OMat, screening and relaxations of candidate slabs, 3 runs (at most 112 atoms): from 42 s (1 face) to 4.3 min (15 faces) on 16 vCPUs (AMD EPYC), summing to 6.0 min.", "r²SCAN relaxation in a fixed cell, 4 runs (cell with vacuum): from 22 s (12 atoms, 117 k-points, 5 steps) to 88 s (36 atoms, 39 k-points, 7 steps) on 16 vCPUs (Intel Xeon), summing to 3.8 min.", "r²SCAN single point, 8 runs: from 21 s (12 atoms, 247 k-points, cell with vacuum) to 3.4 min (24 atoms, 130 k-points, cell with vacuum) on 16 vCPUs (Intel Xeon), summing to 7.6 min.", "Together these used 4.6 vCPU-hours.", "These runs were for 4 cuts of its faces together."]}}